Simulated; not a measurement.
{"formula": "ZrPt6Zn5", "space_group": "Cmmm", "property": "Bader charges", "method": {"name": "r²SCAN, with Bader's analysis of the density", "program": "our DFT code", "known_error": "In our tests on over 100 crystals, our DFT code's and VASP's mean charges of an element differed by 0.01 e in the median, and by about 0.3 e at most, in perchlorates, where our DFT code's match a calculation with all the electrons."}, "notes": ["Sites are numbered by element in the order of the structure's list, and are given only where an element's atoms differ by 0.05 e or more.", "A Bader charge is not an oxidation state: in a salt it's usually smaller, and in an alloy it also counts how the atoms share the space.", "Our own script averages the atoms' charges, and gives any maximum of the density on a bond between two like atoms of a non-metal or metalloid to those atoms.", "Electrons between the atoms, as in an electride, count as an atom's unless the density has a maximum there.", "The values leave out spin–orbit coupling."], "values": {"mean_charges_e": {"Zr": 1.89, "Pt": -0.81, "Zn": 0.6}, "charges_of_unlike_sites_e": {"Pt1": -0.89, "Pt2": -0.77, "Zn1": 0.64, "Zn2": 0.55, "Zn3": 0.62}, "mean_basin_volumes_Å3": {"Zr": 11.6, "Pt": 19.0, "Zn": 10.6}}, "structure": {"cell": {"a": 4.083, "b": 12.127, "c": 7.206}, "sites": [["Zr", "2a", 0, 0, 0], ["Pt", "4l", 0, 0.5, 0.2572], ["Pt", "8n", 0, 0.1687, 0.2577], ["Zn", "2d", 0, 0, 0.5], ["Zn", "4i", 0, 0.3264, 0], ["Zn", "4j", 0, 0.3366, 0.5]], "relaxed_in": "r²SCAN", "starting_structure": "a calculated one from the Alexandria database"}, "ground_state": {"method": "r²SCAN", "program": "our DFT code", "energy_above_hull_meV_per_atom": 18, "magnetic_order": "none"}, "run_times": {"this_property": ["Our DFT code, r²SCAN single point with Bader charges (12 atoms, 480 k-points): 50 s on 4 vCPUs (Intel Xeon)."]}}